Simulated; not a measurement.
{"formula": "AgTiTeO6", "space_group": "C2/c", "property": "Bader charges", "method": {"name": "r²SCAN, with Bader's analysis of the density", "program": "our DFT code", "known_error": "In our tests on over 100 crystals, our DFT code's and VASP's mean charges of an element differed by 0.01 e in the median, and by about 0.3 e at most, in perchlorates, where our DFT code's match a calculation with all the electrons."}, "notes": ["A Bader charge is not an oxidation state: in a salt it's usually smaller, and in an alloy it also counts how the atoms share the space.", "Our own script averages the atoms' charges, and gives any maximum of the density on a bond between two like atoms of a non-metal or metalloid to those atoms.", "The values leave out spin–orbit coupling.", "The remaining notes are on the crystal's structure and ground state.", "r²SCAN can choose the wrong magnetic order, or give one to a crystal that really has none."], "caution": "The crystal's structure or ground state is in some doubt; see the notes after the results.", "values": {"mean_charges_e": {"Ag": 1.15, "Ti": 2.35, "Te": 3.43, "O": -1.16}, "mean_basin_volumes_Å3": {"Ag": 16.0, "Ti": 7.0, "Te": 8.5, "O": 13.4}}, "structure": {"cell": {"a": 5.06, "b": 9.23, "c": 9.566, "beta": 92.05}, "sites": [["Ag", "4a", 0, 0, 0], ["Ti", "4e", 0, 0.3036, 0.25], ["Te", "4e", 0, 0.6323, 0.25], ["O", "8f", 0.1462, 0.472, 0.3573], ["O", "8f", 0.193, 0.1524, 0.3649], ["O", "8f", 0.1943, 0.2274, 0.8571]], "relaxed_in": "r²SCAN", "starting_structure": "a calculated one from the Alexandria database"}, "ground_state": {"method": "r²SCAN", "program": "our DFT code", "energy_above_hull_meV_per_atom": 28, "magnetic_order": "antiferromagnetic"}, "notes_on_the_results": {"notes": ["The remaining notes are on the crystal's structure and ground state.", "The crystal's relaxation began in space group P-31c with 18 atoms in the primitive cell, and didn't keep that symmetry.", "Against the structure on which the magnetic orders were first compared, the lowest one's relaxation strains the crystal by up to 3.1% and shifts atoms by up to 0.38 Å.", "Without a U, the gap in r²SCAN of a compound with moments on an open d shell can be several times too narrow."]}, "run_times": {"this_property": ["Our DFT code, r²SCAN single point with Bader charges (36 atoms, 384 k-points, spin-polarised): 3.5 min on 16 vCPUs (AMD EPYC)."]}}